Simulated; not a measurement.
{"formula": "SrSn3O4", "space_group": "P-62c", "property": "elastic stiffness", "method": {"name": "r²SCAN, from the stresses under strains of about 1% with the atoms relaxed, at 0 K", "program": "dft", "known_error": "In our tests of r²SCAN on semiconductors and insulators without moments, the bulk modulus was typically 6% from the measured one (167 crystals), and the shear modulus 4%, mostly too high (57)."}, "notes": ["The constants are the independent ones, in Voigt's notation, with x along a and y in the plane of a and b.", "The first three moduli are a polycrystal's, as Hill's means of Reuss's and Voigt's bounds, and they give the sound speeds and the Debye temperature. The hydrostatic bulk modulus is a single crystal's, in the limit of zero pressure. The minimum conductivity is Cahill's estimate of what vibrations alone would carry in the same solid fully disordered, at high temperature, and isn't the crystal's.", "An elastically stable crystal can still have unstable vibrations.", "The values leave out spin–orbit coupling.", "The remaining notes are on the crystal's structure and ground state.", "The gap in r²SCAN is typically 20 to 30% too narrow, by our tests."], "caution": "Some of these results are doubtful; see the notes after them.", "values": {"bulk_modulus_GPa": 43.9, "shear_modulus_GPa": 23.0, "young_modulus_GPa": 58.8, "poisson_ratio": 0.28, "elastically_stable": true, "elastic_constants_GPa": {"C11": 57.2, "C12": 36.2, "C13": 21.6, "C33": 137, "C44": 35.0}, "density_g_per_cm3": 5.8, "hydrostatic_bulk_modulus_GPa": 42.2, "bulk_modulus_bounds_GPa": [42.2, 45.5], "shear_modulus_bounds_GPa": [18.5, 27.5], "universal_anisotropy_index": 2.5, "bulk_over_shear_modulus": 1.91, "young_moduli_along_x_y_z_GPa": [33.8, 33.8, 127], "linear_compressibilities_along_x_y_z_per_TPa": [9.72, 9.72, 4.25], "longitudinal_sound_speed_km_per_s": 3.59, "transverse_sound_speed_km_per_s": 1.99, "mean_sound_speed_km_per_s": 2.22, "debye_temperature_K": 251, "minimum_lattice_thermal_conductivity_W_per_m_K": 0.61}, "structure": {"cell": {"a": 7.501, "c": 5.97}, "sites": [["Sr", "2c", "1/3", "2/3", 0.25], ["Sn", "6h", 0.3423, 0.1632, 0.25], ["O", "2d", "2/3", "1/3", 0.25], ["O", "6g", 0.3898, 0, 0]], "relaxed_in": "r²SCAN", "starting_structure": "a calculated one, made by putting other elements into a structure from the Materials Project or the Crystallography Open Database and relaxing it with the learned potential PET-OMat"}, "ground_state": {"method": "r²SCAN", "program": "dft", "energy_above_hull_meV_per_atom": 72, "magnetic_order": "none"}, "notes_on_the_results": {"notes": ["The crystal is so anisotropic that its polycrystal's shear modulus, and what follows from that, is only a rough guide."]}, "run_times": {"this_property": ["r²SCAN relaxation in a fixed cell for the elastic constants, 3 runs (16 atoms, 80 k-points): from 21 s (2 steps) to 35 s (4 steps) on 4 vCPUs (AMD EPYC), summing to 80 s.", "r²SCAN relaxation in a fixed cell for the elastic constants, 2 runs (16 atoms, 80 k-points, 4 steps): 18 to 44 s each on 16 vCPUs.", "Together these used 22 vCPU-minutes."]}}